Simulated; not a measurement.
{"material": "amorphous SiO₂/largely crystalline HfO₂ with an oxide layer of 75% Tb and 25% Ca", "family": "dipole layers between amorphous silica and largely crystalline hafnia", "design": {"dopant": "Tb", "codopant": "Ca", "share": 25}, "added_cations_1e14_per_cm2": {"Ca": 1.81, "Tb": 5.44}, "method": "Learned potentials made this structure. NEP89 quenched the two films, and PET-MAD relaxed them, and then, with every mass set to 25 u, melted the middle of the stack at 5000 K, held it at 3200 K for 4.5 ps, cooled it to 1400 K in 9 ps and then to 100 K, and relaxed it. r²SCAN in our DFT code at 500 eV (PAW, Γ point, dipole correction) then relaxed it for up to 12 steps, towards 0.12 eV/Å. Atoms tagged 0 stayed where the potentials put them, and those tagged 2 moved as one body. The undoped stacks' and crystalline oxides' values were calculated beforehand in our DFT code, with the same PAW files. A threshold shift is the vacuum step of a blank, which is the same stack with a layer of HfO₂, less this stack's. The learned potential is poor for open 4f shells, so it melted Y in place of Tb, and only the DFT relaxation tells the two apart. There Tb is trivalent, with its 4f electrons held in the core, so their levels are left out of the gap.", "check_against_measurements": "This method missed its check: for six elements, differences between mean shifts were 0.32 V off, where 0.25 was allowed and predicting no change gives 0.44. That supports a large change's direction, and not its size. The other quantities are unchecked. No measured shift was compared for Ca. No measured shift was compared for Tb.", "limits": "There is no silicon channel, gate metal or fixed charge, and the layer was put at the interface by hand. The potentials have no explicit long-range electrostatics. PET-MAD's energies favour large dipoles more than r²SCAN's do, so it probably exaggerates differences between layers. The slab's free faces can set its gap. The melt's height is fixed by an assumed volume for each oxide, which the added thickness mostly repeats.", "note": "This is one small glass. Its step scatters from glass to glass by 0.6 to 1.2 V, depending on the layer, so only the mean of many is a prediction. A state's shares are as our DFT code divides it among the atoms, and another division would give other shares.", "caution": "Some of these results are doubtful; see the notes after them.", "zero_of_the_shifts": "The blank only adds HfO₂ to HfO₂, which should shift nothing, yet its vacuum step lies 0.26 ± 0.05 V from that of the stack with no layer, for an unknown cause. So the zero of these shifts is unsure by about that much, and those from the blank were mostly more negative than the measured ones.", "threshold_shift_of_all_cells_V": {"mean": -0.544, "standard_error": 0.074, "cells": 127, "mean_from_the_stack_with_no_layer": -0.282}, "r2SCAN": {"vacuum_step_hafnia_less_silica_eV": -0.661, "slab_gap_eV": 4.279, "highest_filled_state_shares": {"O": 0.95, "Si": 0.0, "Hf": 0.05, "Tb": 0.0, "Ca": 0.0}, "lowest_empty_state_shares": {"O": 0.55, "Si": 0.05, "Hf": 0.04, "Tb": 0.32, "Ca": 0.04}, "threshold_shift_V": -0.767, "largest_force_left_eV_per_angstrom": 0.076, "dopants": {"Ca": {"effective_coordination_number": 4.13, "oxygen_bond_angstrom": 2.308, "share_of_its_oxygens_on_Si": 0.56, "share_of_its_oxygens_on_Hf": 0.56}, "Tb": {"effective_coordination_number": 5.53, "oxygen_bond_angstrom": 2.269, "share_of_its_oxygens_on_Si": 0.44, "share_of_its_oxygens_on_Hf": 0.63}}, "Si_O_Si_bridges": 40, "oxygens_on_one_Si": 16, "O_O_bonds": 0}, "structure_from_the_learned_potentials": {"cell_angstrom": [10.5, 10.5, 29.0], "elements": "O Si Si Si O O O Si O O O Si Si O Si O Si Si Si O Si O O Si O O O Si Si O O O O O Si O O Si O O Si O O O O Si O O Si O O O O Si O Si O O O Si Si O O Si O O O O O O O O O O O O O O O Hf O O O Hf O O O Hf O O Hf O Hf O O O O Hf O O O Hf O O Hf O O Hf Hf Hf O O O Hf O Hf O O O O O Hf Hf Hf Hf O O O Hf Hf O O Hf O O O Hf Hf Hf O Hf O O O O O O Tb O Ca Tb Tb O O O Ca O O Tb O Tb Tb O", "tags": "0011110000011011100100011010011000111010011111001101010011111000110111101221211111121212122121112112222112212112212122121212211112221222112122211111111111111111111", "positions_angstrom": [[3.377, 3.662, 5.819], [4.443, 4.417, 6.802], [7.048, 6.419, 9.016], [3.202, 10.348, 12.033], [7.577, 2.696, 14.903], [2.7, 6.829, 11.097], [4.053, 10.207, 8.267], [3.452, 9.07, 7.264], [10.32, 10.194, 5.632], [0.429, 7.787, 6.915], [9.6, 4.135, 7.13], [10.001, 6.651, 12.507], [4.958, 0.251, 9.509], [0.727, 4.237, 5.175], [3.243, 5.886, 15.052], [2.48, 2.682, 9.902], [1.561, 7.936, 11.059], [1.226, 7.245, 8.264], [0.24, 4.218, 8.249], [6.954, 0.942, 18.627], [5.361, 7.169, 6.747], [0.87, 9.965, 8.087], [9.397, 2.346, 5.141], [7.492, 7.884, 11.416], [0.552, 1.137, 10.114], [4.699, 8.564, 6.36], [5.057, 1.903, 9.468], [9.644, 3.925, 5.543], [10.428, 0.563, 8.762], [2.434, 1.273, 12.102], [9.028, 10.42, 9.287], [4.219, 6.012, 6.68], [7.773, 5.666, 7.774], [6.551, 6.678, 5.755], [10.025, 4.069, 11.226], [4.56, 4.873, 15.567], [10.003, 3.755, 9.619], [0.819, 9.331, 6.587], [2.191, 9.399, 11.229], [2.749, 7.837, 8.102], [1.814, 3.294, 6.021], [7.961, 7.417, 9.912], [3.574, 9.937, 13.536], [10.099, 5.867, 13.914], [3.484, 5.21, 13.508], [4.703, 4.14, 14.004], [6.019, 4.172, 6.41], [0.948, 5.666, 8.36], [7.777, 0.052, 10.277], [6.471, 10.222, 9.363], [9.992, 1.498, 7.509], [0.493, 7.883, 12.314], [1.41, 1.772, 5.611], [1.532, 2.026, 11.029], [2.364, 9.515, 6.136], [7.235, 5.285, 6.265], [3.747, 7.383, 14.985], [0.667, 3.117, 11.846], [0.705, 7.842, 9.68], [3.981, 3.134, 9.666], [7.266, 2.11, 16.418], [4.112, 3.984, 8.327], [5.928, 7.349, 8.275], [10.37, 1.303, 5.927], [6.44, 5.315, 10.033], [8.635, 3.869, 12.056], [1.483, 3.366, 7.619], [5.963, 7.649, 11.736], [4.484, 10.447, 11.025], [4.391, 2.623, 14.061], [4.488, 3.894, 10.985], [8.346, 4.826, 5.148], [8.411, 7.037, 12.485], [3.445, 5.256, 22.041], [10.444, 0.005, 22.038], [8.82, 1.393, 20.232], [6.944, 7.783, 21.851], [6.975, 6.38, 18.131], [5.303, 3.811, 19.629], [1.594, 0.299, 18.312], [5.204, 6.574, 20.247], [8.712, 6.542, 20.091], [1.162, 8.413, 15.392], [10.445, 3.782, 23.427], [1.696, 1.344, 20.159], [8.693, 2.488, 23.798], [5.738, 1.524, 16.532], [1.694, 1.119, 22.321], [5.075, 1.321, 20.18], [5.194, 7.741, 23.806], [3.445, 3.78, 23.424], [8.422, 0.868, 16.538], [5.196, 1.118, 22.321], [9.907, 0.316, 13.99], [1.766, 3.876, 19.979], [3.573, 6.629, 18.062], [3.443, 2.529, 21.837], [6.929, 2.648, 19.753], [8.543, 3.891, 19.818], [1.698, 4.928, 23.858], [3.444, 0.002, 22.035], [8.695, 6.374, 22.338], [1.694, 2.488, 23.791], [2.12, 9.147, 19.263], [10.272, 9.979, 15.633], [8.695, 10.185, 23.855], [10.445, 5.258, 22.045], [5.138, 0.198, 18.228], [10.444, 9.038, 23.433], [8.846, 0.294, 18.518], [1.762, 6.662, 20.138], [5.195, 2.487, 23.793], [10.437, 2.533, 21.84], [3.033, 9.22, 15.302], [5.195, 4.927, 23.856], [10.477, 2.902, 19.764], [10.436, 7.785, 21.852], [8.692, 7.742, 23.813], [7.893, 9.478, 11.535], [6.943, 2.531, 21.838], [4.275, 9.71, 16.707], [8.694, 1.121, 22.323], [6.933, 7.648, 19.707], [5.197, 6.37, 22.334], [6.946, 3.78, 23.426], [3.411, 1.256, 18.213], [8.771, 5.427, 16.117], [9.131, 8.342, 15.552], [10.329, 6.818, 15.773], [3.445, 9.036, 23.43], [6.947, 5.256, 22.043], [1.696, 10.183, 23.852], [8.737, 5.223, 18.216], [5.194, 10.183, 23.853], [1.692, 7.742, 23.805], [8.696, 4.929, 23.859], [3.528, 7.744, 19.694], [3.451, 2.74, 19.696], [6.945, 9.036, 23.432], [5.297, 8.957, 19.245], [1.695, 6.371, 22.335], [6.946, 0.003, 22.038], [3.442, 7.781, 21.849], [10.404, 9.591, 17.854], [10.49, 1.546, 18.273], [7.335, 3.374, 17.547], [3.363, 3.776, 17.855], [1.764, 5.282, 18.245], [1.763, 0.311, 16.187], [7.996, 0.808, 13.369], [5.15, 5.15, 17.905], [8.121, 4.686, 14.213], [1.842, 5.641, 15.8], [10.389, 5.626, 11.32], [10.415, 4.12, 18.13], [3.556, 2.149, 16.066], [10.353, 6.665, 17.826], [8.351, 9.081, 19.425], [6.656, 3.427, 11.099], [7.6, 1.444, 11.089], [4.558, 6.075, 11.573], [10.456, 8.008, 19.578], [6.042, 4.61, 13.161]]}, "structure_after_r2SCAN": {"cell_angstrom": [10.5, 10.5, 29.0], "elements": "O Si Si Si O O O Si O O O Si Si O Si O Si Si Si O Si O O Si O O O Si Si O O O O O Si O O Si O O Si O O O O Si O O Si O O O O Si O Si O O O Si Si O O Si O O O O O O O O O O O O O O O Hf O O O Hf O O O Hf O O Hf O Hf O O O O Hf O O O Hf O O Hf O O Hf Hf Hf O O O Hf O Hf O O O O O Hf Hf Hf Hf O O O Hf Hf O O Hf O O O Hf Hf Hf O Hf O O O O O O Tb O Ca Tb Tb O O O Ca O O Tb O Tb Tb O", "tags": "0011110000011011100100011010011000111010011111001101010011111000110111101221211111121212122121112112222112212112212122121212211112221222112122211111111111111111111", "positions_angstrom": [[3.377, 3.662, 5.819], [4.443, 4.417, 6.802], [7.038, 6.405, 9.015], [3.32, 10.274, 11.969], [8.056, 2.27, 14.802], [2.812, 6.708, 11.05], [4.053, 10.207, 8.267], [3.452, 9.07, 7.264], [10.32, 10.194, 5.632], [0.429, 7.787, 6.915], [9.6, 4.135, 7.13], [10.15, 6.566, 12.469], [5.044, 0.242, 9.435], [0.727, 4.237, 5.175], [3.628, 5.442, 14.891], [2.688, 2.361, 9.814], [1.697, 7.847, 11.027], [1.226, 7.245, 8.264], [0.24, 4.218, 8.249], [7.507, 0.285, 18.42], [5.361, 7.169, 6.747], [0.87, 9.965, 8.087], [9.397, 2.346, 5.141], [7.593, 7.781, 11.439], [0.54, 1.13, 10.132], [4.699, 8.564, 6.36], [5.26, 1.875, 9.281], [9.644, 3.925, 5.543], [10.428, 0.563, 8.762], [2.445, 1.132, 12.135], [9.061, 10.337, 9.232], [4.219, 6.012, 6.68], [7.773, 5.666, 7.774], [6.551, 6.678, 5.755], [10.194, 4.016, 11.178], [4.98, 4.499, 15.407], [10.027, 3.682, 9.589], [0.819, 9.331, 6.587], [2.376, 9.297, 11.119], [2.749, 7.837, 8.102], [1.814, 3.294, 6.021], [7.999, 7.354, 9.906], [3.784, 9.743, 13.404], [10.32, 5.647, 13.785], [3.723, 4.629, 13.41], [5.05, 3.707, 13.88], [6.019, 4.172, 6.41], [0.948, 5.666, 8.36], [7.815, -0.07, 10.225], [6.511, 10.091, 9.32], [9.992, 1.498, 7.509], [0.681, 7.773, 12.316], [1.41, 1.772, 5.611], [1.667, 1.921, 10.983], [2.364, 9.515, 6.136], [7.235, 5.285, 6.265], [4.106, 6.911, 14.5], [0.95, 3.166, 11.724], [0.754, 7.815, 9.7], [4.12, 3.026, 9.602], [7.792, 1.558, 16.271], [4.112, 3.984, 8.327], [5.928, 7.349, 8.275], [10.37, 1.303, 5.927], [6.442, 5.291, 10.02], [8.858, 3.676, 12.027], [1.483, 3.366, 7.619], [6.086, 7.512, 11.816], [4.568, 10.555, 10.964], [4.898, 2.167, 13.936], [4.616, 3.726, 10.953], [8.346, 4.826, 5.148], [8.583, 7.001, 12.483], [4.028, 4.55, 21.858], [11.027, -0.702, 21.855], [9.387, 0.701, 20.045], [7.527, 7.077, 21.668], [7.549, 5.777, 17.961], [5.848, 3.134, 19.501], [2.153, -0.338, 18.14], [5.766, 5.894, 20.029], [9.273, 5.884, 19.934], [1.603, 7.937, 15.189], [11.028, 3.076, 23.244], [2.255, 0.665, 19.978], [9.276, 1.782, 23.615], [6.293, 0.899, 16.338], [2.278, 0.412, 22.137], [5.643, 0.627, 19.982], [5.777, 7.034, 23.623], [4.028, 3.074, 23.24], [8.993, 0.36, 16.348], [5.78, 0.411, 22.138], [10.349, -0.131, 13.799], [2.33, 3.202, 19.8], [4.115, 6.039, 17.856], [4.026, 1.823, 21.654], [7.479, 1.976, 19.581], [9.098, 3.214, 19.682], [2.282, 4.222, 23.674], [4.028, -0.704, 21.852], [9.278, 5.668, 22.155], [2.277, 1.782, 23.608], [2.701, 8.511, 19.099], [10.734, 9.553, 15.44], [9.278, 9.478, 23.671], [11.029, 4.552, 21.862], [5.686, -0.456, 18.015], [11.027, 8.331, 23.25], [9.398, -0.349, 18.325], [2.347, 5.998, 19.958], [5.778, 1.78, 23.61], [11.02, 1.827, 21.656], [3.446, 8.746, 15.071], [5.778, 4.221, 23.673], [11.032, 2.242, 19.596], [11.019, 7.078, 21.669], [9.275, 7.035, 23.63], [7.972, 9.384, 11.497], [7.526, 1.825, 21.655], [4.736, 9.113, 16.478], [9.277, 0.415, 22.14], [7.5, 7.017, 19.535], [5.78, 5.663, 22.151], [7.529, 3.074, 23.243], [3.978, 0.614, 18.032], [9.308, 4.897, 16.04], [9.577, 7.924, 15.523], [10.769, 6.387, 15.701], [4.028, 8.33, 23.247], [7.53, 4.55, 21.86], [2.279, 9.477, 23.668], [9.305, 4.615, 18.122], [5.777, 9.477, 23.669], [2.275, 7.035, 23.622], [9.28, 4.223, 23.675], [4.091, 7.107, 19.515], [4.014, 2.078, 19.522], [7.528, 8.329, 23.249], [5.861, 8.298, 19.02], [2.278, 5.664, 22.152], [7.529, -0.703, 21.855], [4.026, 7.075, 21.666], [10.986, 8.973, 17.7], [11.046, 0.913, 18.088], [7.833, 2.772, 17.433], [3.929, 3.139, 17.674], [2.303, 4.656, 18.076], [2.253, -0.194, 16.007], [8.478, 0.6, 13.192], [5.701, 4.553, 17.821], [8.418, 4.342, 14.185], [2.263, 5.238, 15.694], [10.44, 5.594, 11.209], [10.951, 3.485, 17.979], [4.086, 1.509, 15.894], [10.891, 6.065, 17.722], [8.905, 8.431, 19.22], [6.833, 3.331, 10.998], [7.702, 1.325, 11.02], [4.655, 5.926, 11.651], [11.041, 7.409, 19.441], [6.34, 4.297, 13.054]]}, "notes_on_the_results": {"known_limit": "Where our DFT code holds a lanthanide's 4f shell in the core, it uses pslibrary's PAW files with an added f projector. That projector was set by agreement with VASP, so a repeat in VASP isn't wholly independent. "}, "run_times": ["melt and quench of 2 cells with the learned potential PET-MAD, 64 runs (163 atoms): 2,043 to 5,479 s each on 4 vCPUs (AMD EPYC, Intel Xeon).", "r²SCAN relaxation in our DFT code, 127 runs (163 atoms): 131 to 1,026 s each on 16 vCPUs (AMD EPYC, Intel Xeon).", "HSE06 single point in our DFT code, 4 runs (163 atoms): 568 to 912 s each on 16 vCPUs (AMD EPYC, Intel Xeon)."]}